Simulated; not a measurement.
{"formula": "TiTe", "space_group": "P6_3/mmc", "property": "optical response and colour of a metal", "method": {"name": "r²SCAN", "program": "dft", "known_error": "In our tests on 21 metals, its reflectance near 633 nm missed the measured one by 4 percentage points in the median, but by 19 to 28 in copper, TiN and AuAl₂, and in an earlier test by 38 in VN."}, "notes": ["The spectrum is that of independent particles, without local fields or spin–orbit coupling. The free electrons' damping isn't calculated, but taken as 0.1 eV. The transitions between bands are smeared by 0.1 eV, and their lifetimes, which would smooth peaks and dips, are left out.", "A reflectance is a flat surface's at normal incidence, and the colour is that of its mirror reflection in daylight. They and ε are means over polarisations. The film is free-standing and has that mean ε, and the sunlight is AM1.5G. The sphere is far smaller than the wavelength, and a value for a range is a mean over photon energy. The dip is the lowest clear local minimum from 390 to 750 nm, and its place is only rough.", "These are the figures of the magnetic order that is given, and can change much with that order. The plasma energy and colour can be far off if the moments are false. Its magnetic order, with its orbitals, has less symmetry than the structure, and so adds to any difference between polarisations. Domains, or warmth, would average that part out.", "The lowest plasmon is taken as the first energy at which ε₁ rises through zero with an ε₂ under 2, or under 5 if that zero is sharp. The strongest peak of energy loss can lie far higher. Over 8 eV ε₁ often grazes zero, so the plasmon can be many eV wide, and another zero could have counted. Its energy hasn't been tested against measurement.", "The remaining notes are on the crystal's structure and ground state.", "A real form can lie above another if it is made at high pressure or temperature. DFT can also misrank two forms, as r²SCAN puts rutile above anatase, and hcp Co above bcc."], "caution": "The crystal's structure or ground state is in some doubt; see the notes after the results.", "structure": {"cell": {"a": 3.929, "c": 6.933}, "sites": [["Ti", "2a", 0, 0, 0], ["Te", "2c", "1/3", "2/3", 0.25]], "relaxed_in": "r²SCAN", "starting_structure": "a measured one from the Crystallography Open Database"}, "values": {"unscreened_plasma_energy_of_free_electrons_eV": 1.59, "polarisation_of_plasmon_and_onset": "along c", "lowest_plasmon_eV": 17.76, "interband_onset_eV": null, "reflectance_percent": {"450 nm": 31, "550 nm": 32, "633 nm": 33, "650 nm": 34}, "permittivity_at_633_nm": {"ε1": 4.3, "ε2": 8.3}, "dip_in_reflectance": {"wavelength_nm": 390, "reflectance_percent": 28}, "interband_ε2": {"0.5 eV": 37, "0.75 eV": 23, "1 eV": 19, "1.25 eV": 18, "1.5 eV": 12, "2 eV": 8.2, "3 eV": 6.6, "5 eV": 8.9}, "colour_CIELAB": {"L*": 64, "a*": 0, "b*": 2, "C*": 2}, "sunlight_absorbed_by_an_opaque_piece_percent": 60, "daylight_through_a_10_nm_film_percent": 47, "width_of_hyperbolic_range_eV": null, "absorption_of_a_small_sphere_in_water_um2_per_um3": {"400 to 700 nm": 16, "700 to 1350 nm": 8.7}, "mean_interband_ε2_from_800_to_2500_nm": 20}, "ground_state": {"method": "r²SCAN", "program": "dft", "energy_above_hull_meV_per_atom": 57, "magnetic_order": "antiferromagnetic", "kind_of_order_is_decided_in_this_method": false}, "notes_on_the_results": {"notes": ["The plasmon is given for light polarised along c, where the crystal conducts best. That polarisation's ε₁ first rises through zero at 0.29 eV, but with an ε₂ of 62 that is too damped to count as a plasmon. The lowest zero that is sharp, or has little loss, is the plasmon at 17.76 eV.", "Up to 8 eV, the mean ε₂ of the transitions between bands has a local peak of 10 at 5.8 eV. For light polarised along c, the ε₂ of the transitions between bands is already over 1 at 0.3 eV, the lowest energy that is looked at, so no onset is given. A clear window, in which it stays under 1 just above the plasmon, is looked for only where the plasmon lies under 5 eV.", "At 633 nm, depending on the polarisation, it reflects 32% across c and 35% along c, a contrast of 4 points by the unrounded values.", "The absorption of a small sphere of it in water has no strong, clear peak between 0.5 and 5 eV, but rises to 34 μm² per μm³ by 5 eV. The sphere's plasmon needs ε₁ near −3.5 and a small ε₂.", "From 0.50 eV to 1.46 eV, ε₁ is negative for one polarisation and positive for another, and that is the widest of several such stretches. But to count as hyperbolic it has to be larger in size than ε₂ in both, and no such range is 0.05 eV wide. Within that stretch it comes nearest at 1.36 eV, where ε is 2.9 + 13i across c and −3.6 + 14i along c.", "The order of its spins splits polarisations that the structure makes alike, so its contrast between polarisations and any hyperbolic range may owe something to that order, and aren't given as values.", "The remaining notes are on the crystal's structure and ground state.", "Its volume ends 13% larger and its cell's c ends 8% longer than in the measured structure from which it began, which is beyond the usual error.", "Another structure of this formula, one built by analogy with a form of ZrTe, in space group Pnma, lies 15 meV per atom below the crystal.", "The magnetic order is undecided, since the states that were compared may fill their orbitals differently. Only some starts reach its moments, and DFT often gives such a metal moments that the real one lacks, so this one's may not be real.", "In its magnetic order, a distortion strains the crystal by up to 0.6%, which is averaged out in the structure that is given."]}, "run_times": {"this_property": ["r²SCAN single point with independent-particle optics (8 atoms, 2,000 k-points, 73 empty bands, spin-polarised): 51 min on 16 vCPUs (AMD EPYC)."]}}